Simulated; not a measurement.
{"formula": "BiSCl", "space_group": "Pnma", "property": "an insulator's quasiparticle gap, as photoemission measures it", "method": {"name": "G₀W₀, starting from the crystal as relaxed in r²SCAN+rVV10", "program": "dft", "settings": {"start": "PBE"}, "as_run": ["G₀W₀ from PBE, by the DFT code, on the structure that r²SCAN+rVV10 relaxed in the DFT code, with the screening's full dependence on frequency and without spin–orbit coupling or phonons."], "by_quantity": ["band gap, least direct gap: G₀W₀ from PBE"], "in_general": "One step of many-body perturbation theory corrects a starting functional's band edges for screened exchange and correlation. Excitons, phonons and spin–orbit coupling, which usually lower absorption edges, are left out. Started from r²SCAN it averaged 0.1 eV above 24 simple solids' measured gaps, and started from HSE06 0.3, scattering by 0.2. From r²SCAN, shallow filled d levels left gaps too narrow, by 1.4 eV in CuCl and 0.5 in ZnO, probably partly because our basis is incomplete. The DFT code calculates the quasiparticle levels. Our own scripts extrapolate them in plane waves and k-points, interpolate the corrections onto the crystal's denser bands, and for heavy atoms may estimate spin–orbit coupling from its effect in r²SCAN.", "caveats": ["One step of GW depends on its start. From PBE it usually leaves gaps too narrow, most with shallow filled d levels, or where it more than doubles PBE's gap."]}, "notes": ["G₀W₀ from PBE, by the DFT code, on the structure that r²SCAN+rVV10 relaxed in the DFT code, with the screening's full dependence on frequency and without spin–orbit coupling or phonons."], "values": {"band_gap_by_G₀W₀_from_PBE_in_eV": 2.63, "least_direct_gap_by_G₀W₀_from_PBE_in_eV": 2.72, "excess_of_the_least_direct_gap_over_the_band_gap_by_G₀W₀_from_PBE_in_eV": 0.09}, "structure": {"cell": {"a": 7.815, "b": 3.99, "c": 9.898}, "sites": [["Bi", "4c", 0.1394, 0.25, 0.1342], ["S", "4c", 0.3225, 0.25, 0.451], ["Cl", "4c", 0.0175, 0.25, 0.6909]], "relaxed_in": "r²SCAN+rVV10", "starting_structure": "a measured one from the Crystallography Open Database"}, "notes_on_the_results": {"notes": ["Band gap by G₀W₀: 2.63 eV, indirect, from a point near k = (0, 0.19, 0) to Γ. At their nearest, the two edges' k-points lie 0.30 Å⁻¹ apart. The least direct gap is 2.72 eV, at Γ. Here k is in the reciprocal axes of the conventional cell.", "In PBE, G₀W₀'s two edge states lie 1.84 eV apart. With bare exact exchange in place of PBE's exchange and correlation they would lie 7.4 eV apart, so screening takes back 4.8 eV. The quasiparticles' weights Z are 0.75 at the top and 0.79 at the bottom.", "Convergence: 20 k-points, with the screening and the empty bands cut off at 100 eV, give an unconverged 2.51 eV. Extrapolating the mesh, from 8 and 20 points, changes that by −0.02 eV. Extrapolating the basis, by runs with harder PAW files and cutoffs of up to 260 eV on a coarser mesh, and by a remainder that is fitted to higher cutoffs in small cells, changes it by +0.14 eV. The numerical error is about ±0.06 eV, mostly from the basis.", "Spin–orbit coupling narrows r²SCAN's gap by 0.65 eV."], "on_the_method": {"caveats": ["The numerical error is about ±0.06 eV, mostly from the basis."], "uncertainty_of_the_calculation": {"band gap": "0.06 eV"}}}, "run_times": {"this_calculation": ["G₀W₀@PBE quasiparticle energies with their ground state, 4 runs (12 atoms): from 31 s (2 k-points, 757 bands, 100 eV screening cutoff) to 3.3 min (2 k-points, 1,557 bands, 165 eV screening cutoff) on 4 vCPUs (AMD EPYC), summing to 7.6 min.", "G₀W₀@PBE quasiparticle energies with their ground state, 2 runs (12 atoms): 9.5 min (2 k-points, 3,010 bands, 260 eV screening cutoff) and 11 min (20 k-points, 757 bands, 100 eV screening cutoff) on 16 vCPUs (Intel Xeon).", "r²SCAN+rVV10 single point with band energies (12 atoms, 36 k-points, bands at 8 k-points): 6 s on 4 vCPUs (AMD EPYC).", "r²SCAN single point, 2 runs (12 atoms): 6 s (36 k-points) and 9 s (126 k-points) on 4 vCPUs (AMD EPYC).", "r²SCAN single point with band energies (12 atoms, 36 k-points, bands at 68 k-points): 13 s on 16 vCPUs (Intel Xeon).", "r²SCAN single point with band energies, 2 runs (12 atoms, 36 k-points): 5 s (bands at 2 k-points) and 7 s (bands at 21 k-points) on 4 vCPUs (AMD EPYC).", "r²SCAN+SOC single point with band energies (12 atoms, 36 k-points, with a search for the band edges over many further k-points): 10 s on 16 vCPUs (AMD EPYC).", "Together these used 6.1 vCPU-hours."]}}